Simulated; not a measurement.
{"formula": "V23C6", "space_group": "Fm-3m", "property": "electric field gradients and quadrupole couplings", "method": {"name": "r²SCAN", "program": "dft", "known_error": "In our tests on 74 crystals, none a known magnet or with a U, 83 quadrupole couplings lay typically 10% from the measured ones, but small ones can be far off, and in four salts with nearly degenerate d orbitals Fe's Mössbauer splittings were mostly 1.6 to 3 times too large."}, "notes": ["The gradients are for atoms at rest. Vzz is the tensor's principal value of largest size. A coupling is the size of eQVzz/h, for the isotope's tabulated quadrupole moment Q (Stone, IAEA, INDC(NDS)-0833, 2021). A site's number counts its element's sites in the structure's order.", "The gradients are those of the magnetic state, whose order, uneven filling of the orbitals or slight distortion can give a site a gradient or an asymmetry that the structure's symmetry forbids. Where it makes a site's atoms differ, the largest is given. An NQR line leaves out the hyperfine field of that order, which would split it."], "caution": "Some of these results are doubtful; see the notes after them.", "structure": {"cell": {"a": 10.955}, "sites": [["V", "4a", 0, 0, 0], ["V", "8c", 0.25, 0.25, 0.25], ["V", "32f", 0.3852, 0.3852, 0.3852], ["V", "48h", 0, 0.172, 0.172], ["C", "24e", 0.274, 0, 0]], "relaxed_in": "r²SCAN", "starting_structure": "a guess, made by putting other elements into another crystal's structure, and relaxing or resizing it with learned potentials"}, "values": {"sites": {"V1": {"Vzz_1e21_V_per_m2": 0.0}, "V2": {"Vzz_1e21_V_per_m2": 0.0}, "V3": {"Vzz_1e21_V_per_m2": 5.43, "asymmetry": 0.0, "Vzz_axis": "along ⟨111⟩", "isotope": "51V", "quadrupole_coupling_size_MHz": 6.83, "highest_NQR_line_MHz": 1.46}, "V4": {"Vzz_1e21_V_per_m2": 1.44, "asymmetry": 0.72, "Vzz_axis": "along ⟨100⟩", "isotope": "51V", "quadrupole_coupling_size_MHz": 1.82, "highest_NQR_line_MHz": 0.368}, "C": {"Vzz_1e21_V_per_m2": 0.71, "asymmetry": 0.0}}}, "ground_state": {"method": "r²SCAN", "program": "dft", "energy_above_hull_meV_per_atom": 17, "magnetic_order": "antiferromagnetic", "kind_of_order_is_decided_in_this_method": false}, "notes_on_the_results": {"notes": ["By Löwdin's projections, V3's d orbitals hold 3.98 electrons, and dxy + dx²−y² − (dxz + dyz)/2 − dz² is −0.03, with z along the axis of Vzz; V4's d orbitals hold 3.95 electrons, and dxy + dx²−y² − (dxz + dyz)/2 − dz² is +0.02, with z along the axis of Vzz. These counts move charge from anions to cations, so they compare only between sites with like neighbours, and to about 0.03 electron. A positive imbalance makes Vzz more positive, but uneven p orbitals, which aren't counted, often outweigh it.", "At C, a coarser mesh of k-points may change the gradient by up to a quarter, or by 0.04 × 10²¹ V/m² where it is small.", "The remaining notes are on the crystal's structure and ground state.", "The magnetic order is undecided, since the lowest states are too close to rank with confidence. DFT often gives a metal weak moments that the real one lacks, so this one's may not be real."]}, "run_times": {"this_property": ["r²SCAN single point with electric field gradients, 2 runs (29 atoms, spin-polarised): 97 s (6×6×6 k-mesh) and 2.0 min (7×7×7 k-mesh) on 16 vCPUs (AMD EPYC).", "r²SCAN single point (29 atoms, 7×7×7 k-mesh, spin-polarised): 4.9 min on 16 vCPUs (AMD EPYC).", "Together these used 2.3 vCPU-hours."]}}